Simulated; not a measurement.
{"formula": "Ba2Zn3Ga4Ge", "space_group": "P-4m2", "property": "electric field gradients and quadrupole couplings", "method": {"name": "r²SCAN", "program": "dft", "known_error": "In our tests on 74 crystals, 83 quadrupole couplings of various elements lay typically 10% from the measured ones, and within 25% four times in five, though small ones can be far off."}, "notes": ["The gradients are for atoms at rest. Vzz is the tensor's principal value of largest size. A coupling is the size of eQVzz/h, for the isotope's tabulated quadrupole moment Q (Stone, IAEA, INDC(NDS)-0833, 2021). A site's number counts its element's sites in the structure's order."], "caution": "Some of these results are doubtful; see the notes after them.", "structure": {"cell": {"a": 4.483, "c": 10.946}, "sites": [["Ba", "2g", 0, 0.5, 0.2469], ["Zn", "1a", 0, 0, 0], ["Zn", "2g", 0, 0.5, 0.6278], ["Ga", "1c", 0.5, 0.5, 0.5], ["Ga", "1d", 0, 0, 0.5], ["Ga", "2g", 0, 0.5, 0.8689], ["Ge", "1b", 0.5, 0.5, 0]], "relaxed_in": "r²SCAN", "starting_structure": "a calculated one from the Alexandria database"}, "values": {"sites": {"Ba": {"Vzz_1e21_V_per_m2": -4.16, "asymmetry": 0.55, "isotope": "137Ba", "quadrupole_coupling_size_MHz": 23.7, "highest_NQR_line_MHz": 12.5}, "Zn1": {"Vzz_1e21_V_per_m2": -4.72, "asymmetry": 0.0, "isotope": "67Zn", "quadrupole_coupling_size_MHz": 13.9, "highest_NQR_line_MHz": 4.18}, "Zn2": {"Vzz_1e21_V_per_m2": -0.1, "asymmetry": 0.4, "isotope": "67Zn", "quadrupole_coupling_size_MHz": 0.292, "highest_NQR_line_MHz": 0.085}, "Ga1": {"Vzz_1e21_V_per_m2": -6.97, "asymmetry": 0.0, "Vzz_axis": "along c", "isotope": "69Ga", "quadrupole_coupling_size_MHz": 28.8, "highest_NQR_line_MHz": 14.4}, "Ga2": {"Vzz_1e21_V_per_m2": -6.73, "asymmetry": 0.0, "Vzz_axis": "along c", "isotope": "69Ga", "quadrupole_coupling_size_MHz": 27.8, "highest_NQR_line_MHz": 13.9}, "Ga3": {"Vzz_1e21_V_per_m2": 3.47, "asymmetry": 0.42, "Vzz_axis": "at right angles to c", "isotope": "69Ga", "quadrupole_coupling_size_MHz": 14.3, "highest_NQR_line_MHz": 7.37}, "Ge": {"Vzz_1e21_V_per_m2": -8.33, "asymmetry": 0.0, "isotope": "73Ge", "quadrupole_coupling_size_MHz": 39.5, "highest_NQR_line_MHz": 6.58}}}, "ground_state": {"method": "r²SCAN", "program": "dft", "energy_above_hull_meV_per_atom": 63, "magnetic_order": "none"}, "notes_on_the_results": {"notes": ["By Löwdin's projections, Ga1's p orbital along the axis of Vzz holds 0.98 electrons, and the two across it 0.75 each on average; Ga2's p orbital along the axis of Vzz holds 0.97 electrons, and the two across it 0.74 each on average; Ga3's p orbital along the axis of Vzz holds 0.66 electrons, and the two across it 0.90 each on average. These counts move charge from anions to cations, so they compare only between sites with like neighbours, and to about 0.03 electron. In our tests such counts followed large changes of a gradient, but not always those of about 10%.", "At Ba, Zn1, Zn2 and Ge, a coarser mesh of k-points may change the gradient by up to a quarter, or by 0.04 × 10²¹ V/m² where it is small."]}, "run_times": {"this_property": ["r²SCAN single point with electric field gradients (10 atoms, 1,800 k-points): 32 s on 16 vCPUs (AMD EPYC).", "r²SCAN single point with electric field gradients (10 atoms, 784 k-points): 58 s on 4 vCPUs (AMD EPYC).", "r²SCAN single point (10 atoms, 384 k-points): 34 s on 4 vCPUs (AMD EPYC).", "Together these used 15 vCPU-minutes."]}}